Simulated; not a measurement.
{"formula": "Ni4AlSi3", "space_group": "R3", "property": "relaxed structure and formation energy", "method": {"name": "r²SCAN", "program": "dft", "known_error": "On alloys and other crystals with few anions or none in our tests, it missed measured formation enthalpies by 0.05 eV per atom and volumes by 1.5% on average. Its competing phases and elements may have used any of our builds. Put on one zero, their energies agreed within 0.13 meV per atom in nine of ten, but about one magnetic run in fifty ended in another state."}, "notes": ["A learned potential took the relaxation's first steps, and DFT finished it. No distortion of lower symmetry was looked for, except any that an order of spins or orbitals brings, so the crystal may be unstable against one.", "The hull is built from a list of measured and predicted phases of these elements, in the same method. Most of those were relaxed by a learned potential and then loosely by DFT, which in a few left the potential's cell as it was.", "In our tests the cohesive energies of 22 transition metals missed by 0.4 eV per atom on average, and a compound carries its elements' errors in proportion.", "The states at the Fermi level are averaged over about 0.1 eV.", "A label such as Ni1 counts that element's sites, in the structure's order.", "The formation energy is relative to ferromagnetic fcc Ni, fcc Al and diamond Si.", "Our list of phases has no other structure of this formula, so none was compared."], "structure": {"cell": {"a": 6.287, "c": 7.885}, "sites": [["Ni", "3a", 0, 0, 0], ["Ni", "9b", 0.0249, 0.2612, 0.4574], ["Al", "3a", 0, 0, 0.6924], ["Si", "9b", 0.0982, 0.7041, 0.8954]], "relaxed_in": "r²SCAN", "before_relaxation": {"source": "a calculated one, made by putting other elements into a structure from the Materials Project or the Crystallography Open Database and relaxing it with the learned potential PET-OMat", "space_group": "R3", "cell": {"a": 6.358, "c": 7.944}, "sites": [["Ni", "3a", 0, 0, 0], ["Ni", "9b", 0.0234, 0.2615, 0.459], ["Al", "3a", 0, 0, 0.6932], ["Si", "9b", 0.0985, 0.7048, 0.8969]]}}, "values": {"formation_energy_eV_per_atom": -0.491, "energy_above_hull_meV_per_atom": 39, "cohesive_energy_eV_per_atom": 5.02, "band_gap_eV": 0.0, "states_at_fermi_level_per_eV_per_atom": 0.24, "unenhanced_sommerfeld_coefficient_mJ_per_K2_per_mol_of_atoms": 0.57, "density_g_per_cm3": 6.39, "volume_Å3_per_atom": 11.25, "magnetic_order": "none", "dimensions_of_bonding": 3, "is_polar": true, "nearest_neighbours_Å": {"Ni–Si": 2.31, "Ni–Al": 2.43}, "neighbours": {"Ni1": "6 Si (3 at 2.38 and 3 at 2.42 Å), 1 Al at 2.43 Å and 6 Ni (3 at 2.69 and 3 at 2.83 Å)", "Ni2": "5 Si at 2.31 to 2.44 Å, 2 Al at 2.43 Å and 6 Ni at 2.69 to 2.83 Å", "Al": "7 Ni at 2.43 Å and 6 Si (3 at 2.74 and 3 at 2.75 Å)", "Si": "7 Ni at 2.31 to 2.44 Å and 2 Al at 2.74 and 2.75 Å"}, "shortest_distances_of_other_pairs_Å": {"Si–Si": 2.79}, "lowest_mixture_of_other_formulas": [{"formula": "NiSi", "space_group": "Pnma", "share_of_atoms": 0.5, "formation_energy_eV_per_atom": -0.475, "structure_is_from": "the Materials Project"}, {"formula": "Ni2AlSi", "space_group": "P6_3/mmc", "share_of_atoms": 0.5, "formation_energy_eV_per_atom": -0.584, "structure_is_from": "Alexandria"}], "energy_above_that_mixture_meV_per_atom": 39}, "notes_on_the_results": {"notes": ["No lower state came from starting with parallel spins."]}, "run_times": {"relaxation_and_ground_state": ["The learned potential PET-OMat, first guess at the structure, which DFT may not use (8 atoms): 14 s on 4 vCPUs (AMD EPYC).", "r²SCAN single point, 5 runs (8 atoms): from 9 s (108 k-points, spin-polarised) to 24 s (432 k-points, spin-polarised, light settings) on 4 vCPUs (Intel Xeon), summing to 83 s.", "r²SCAN relaxation (8 atoms, 432 k-points, 6 steps): 31 s on 4 vCPUs (Intel Xeon Platinum 8488C).", "r²SCAN single point with band energies (8 atoms, 500 k-points, bands at 468 k-points): 26 s on 4 vCPUs (Intel Xeon 6975P-C).", "Together these used 10 vCPU-minutes."]}}